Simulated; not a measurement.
{"formula": "Li2TaNbO6", "space_group": "R3", "property": "surface energy and band edges", "of": {"face": "(1 0 -1 0)", "terminations": ["2 O, with Li2TaNbO2 at 0.22 Å beneath it as cut", "2 O, with Li2TaNbO2 at 0.14 Å beneath it as cut"]}, "method": {"name": "r²SCAN on a slab, with HSE06 for the band edges that are marked so", "program": "dft", "known_error": "In our tests on ten faces, ionisation energies were on average 0.4 eV off in HSE06 and 0.8 in r²SCAN, and up to 1.1 and 1.7 too low (MgO), and seven faces' affinities 0.3 and 0.4 eV off on average, and up to 0.9 and 1.2; the surface energy is untested."}, "notes": ["The band edges are the crystal's own, and leave out the face's states in the gap, which either side may hold.", "The slab's two sides differ, so its energy and stress are their means, and any pair of numbers is in the order of the terminations.", "The slab is bare and stoichiometric. A learned potential (PET-OMat) chose its cut and starting positions, from which r²SCAN relaxed it, with its middle held. A reconstruction may have been missed.", "The values leave out spin–orbit coupling.", "The remaining notes are on the crystal's structure and ground state.", "In a wide-gap oxide of Ti, V, Nb, Ta, Mo or W, the gap in r²SCAN is typically 0 to 15% below the measured edge of absorption, by our tests."], "caution": "Some of these results are doubtful; see the notes after them.", "values": {"mean_surface_energy_J_per_m2": 1.29, "ionisation_energy_eV": [7.49, 8.33], "electron_affinity_eV": [3.42, 4.26], "ionisation_energy_hse06_eV": [8.24, 9.1], "electron_affinity_hse06_eV": [3.13, 3.98], "filled_surface_states_above_valence_top_eV": 0.34, "mean_tensile_surface_stress_averaged_over_directions_N_per_m": -0.2, "outer_atoms_move_out_from_slab_middle_A": [{"O": {"least": 0.7, "greatest": 1.07}}, {"O": 0.81}]}, "structure": {"cell": {"a": 5.136, "c": 13.84}, "sites": [["Li", "3a", 0, 0, 0], ["Li", "3a", 0, 0, 0.4965], ["Ta", "3a", 0, 0, 0.7152], ["Nb", "3a", 0, 0, 0.2159], ["O", "9b", 0.0456, 0.3437, 0.7814], ["O", "9b", 0.0466, 0.7029, 0.2817]], "relaxed_in": "r²SCAN", "starting_structure": "an ordered model of a disordered alloy, made by putting other elements into a structure from the Materials Project or the Crystallography Open Database and relaxing it with the learned potential PET-OMat", "slab": {"atoms": 110, "thickness_A": 16.3, "surface_cell": {"a": 5.14, "b": 13.84, "gamma": 90.0}}}, "ground_state": {"method": "r²SCAN", "program": "dft", "energy_above_hull_meV_per_atom": 2, "magnetic_order": "none"}, "notes_on_the_results": {"notes": ["Relaxing forms new Li–O bonds of 1.83 Å in place of severed ones.", "It moves O atoms by up to 1.9 Å, so the values are of a face that has rearranged, and may no longer end as it was cut.", "The cut breaks 11.3 Li–O (2.03 to 2.27 Å), 5.6 Nb–O (1.89 to 2.11 Å) and 5.6 Ta–O (1.90 to 2.10 Å) bonds per nm², for the two new faces together."]}, "run_times": {"this_property": ["The learned potential PET-OMat, first guess at the structure, which DFT may not use (10 atoms): 8 s on 4 vCPUs (AMD EPYC).", "The learned potential PET-OMat, screening and relaxations of candidate slabs, 6 runs (at most 128 atoms): from 1.8 min (1 face) to 10 min (14 faces) on 16 vCPUs, summing to 22 min.", "r²SCAN single point, 21 runs: from 9 s (20 atoms, 88 k-points) to 7.5 min (160 atoms, 33 k-points, cell with vacuum) on 16 vCPUs (AMD EPYC), summing to 29 min.", "r²SCAN single point, 7 runs: from 5 s (10 atoms, 120 k-points) to 35 s (40 atoms, 6 k-points, cell with vacuum) on 4 vCPUs (AMD EPYC), summing to 79 s.", "r²SCAN relaxation in a fixed cell, 4 runs (cell with vacuum): from 35 s (40 atoms, 9 k-points, 9 steps) to 3.0 min (110 atoms, 8 k-points, 15 steps) on 16 vCPUs (AMD EPYC), summing to 5.0 min.", "r²SCAN single point with band energies, 2 runs (cell with vacuum): 52 s (60 atoms, 12 k-points, bands at 29 k-points) and 2.0 min (110 atoms, 8 k-points, bands at 22 k-points) on 16 vCPUs (AMD EPYC).", "r²SCAN single point with band energies (10 atoms, 4×4×4 k-mesh, bands at 1 k-point): 3 s on 4 vCPUs (AMD EPYC).", "HSE06 single point with band energies (10 atoms, 4×4×4 k-mesh, bands at 6 k-points): 14 s on 16 vCPUs (AMD EPYC).", "HSE06 single point, 2 runs (cell with vacuum): 6.4 min (40 atoms, 6 k-points) and 7.9 min (70 atoms, 3 k-points) on 16 vCPUs (AMD EPYC).", "Together these used 20 vCPU-hours.", "These runs were for 7 cuts of its faces together."]}}